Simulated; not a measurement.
{"formula": "Lu3AlO6", "space_group": "Cmc2_1", "property": "point defect", "of": {"defect": "Gd on Lu's site", "site": ["Lu", "4a", 0, 0.1023, 0]}, "method": {"name": "r²SCAN supercell at one k-point, searched from several starting structures in PBEsol, corrected for its size, and set against HSE06's band edges, with the 4f electrons of Gd held in the core, as many as Gd³⁺ has", "program": "VASP 6.6.1, with our DFT code for the band edges and the permittivity, and pydefect 0.10.1 for the correction", "known_error": "This sort of defect wasn't checked systematically, but donors' levels deeper than 0.1 eV were 0.4 eV from measured ones on average, and anion vacancies' 0.6 eV; any level at which the 4f shell of Gd gains or loses an electron is missing, and so is any charge that needs one; formation energies were 0.5 eV off for Schottky and Frenkel pairs, nearly all in halides, and a like calculation of neutral oxygen vacancies was 0.8 eV off."}, "notes": ["The 4f electrons of Gd are held in the core, so any band edge, level or trapping that they would bring is left out.", "An electron that might trap itself beside it wasn't sought. Only the nearest neighbours are listed, so longer bonds may be left out.", "The remaining notes are on the crystal's structure and ground state.", "The gap in r²SCAN is typically 20 to 30% too narrow, by our tests."], "caution": "Some of these results are doubtful; see the notes after them.", "structure": {"cell": {"a": 8.642, "b": 10.806, "c": 5.269}, "sites": [["Lu", "4a", 0, 0.1023, 0], ["Lu", "8b", 0.192, 0.3947, 0.0486], ["Al", "4a", 0, 0.3049, 0.5818], ["O", "4a", 0, 0.2852, 0.2499], ["O", "4a", 0, 0.4572, 0.7091], ["O", "8b", 0.1553, 0.2367, 0.7508], ["O", "8b", 0.1609, 0.0178, 0.2749]], "relaxed_in": "r²SCAN", "starting_structure": "a calculated one from the Materials Project"}, "values": {"stable_charges": null, "transition_levels": null}, "ground_state": {"method": "r²SCAN", "program": "our DFT code", "energy_above_hull_meV_per_atom": 30, "magnetic_order": "none"}, "notes_on_the_results": {"notes": ["Charges from +2 to −2 were calculated, in a supercell of 80 atoms whose images lie 10.1 Å apart. There, at one mean-value k-point, away from Γ, VASP relaxed 17 defect structures with PBEsol, and then, with r²SCAN, the best at each charge that the defect held. A relaxation stops, often at its first step in the second functional, once it is predicted to gain under 4 meV more in the first or 8 meV in the second, and that gain is counted. One that runs out of steps may have up to 50 meV left. The size correction (after Kumagai and Oba) uses a static permittivity of 12.8 to 13.6 by axis. Of two sites it is on the one that is lowest at a charge of 0, by 0.06 eV in PBEsol. Its other charges were started only there, and on another site its levels may differ.", "The band edges are HSE06's, by our DFT code, 5.8 eV apart. Aligned by the mean electrostatic potential, HSE06's valence-band top lies 0.89 eV below r²SCAN's, and its conduction-band bottom 0.22 eV above r²SCAN's, whose gap is 4.67 eV with the supercell's settings. Unless it is said below, a deep level stays put while those edges move, so its depth changes by that edge's shift.", "The defect's levels aren't settled, since r²SCAN puts Lu's 4f levels so high that they make much of the valence-band top, and would take a hole that belongs elsewhere.", "What follows is what came out all the same, and none of it is settled. As the Fermi level rises through the gap, the defect's charge goes from +1 to 0. (+1/0) lies 0.50 eV above the valence-band top and 5.29 eV below the conduction-band bottom: its hole traps itself on a pair of O that were 2.64 Å apart. That comes from the closed shell's own orbital, counted from the band edge, which avoids the self-interaction that spreads such a carrier. This level moves with that edge, so HSE06's shift is no part of its depth. This study doesn't try the perfect crystal, which may trap a hole as deeply by itself.", "At a charge of 0, it has 7 O at 2.26 to 2.42 Å, where Lu had 7 O at 2.21 to 2.37 Å. At a charge of +1 the defect has the trapped hole. It is shared by two O, which close from 2.64 to 2.43 Å and hold 43% and 24% of its orbital.", "Formation energy, not settled: −0.25 eV with the Fermi level in mid-gap (−0.75 eV at the valence-band top and −0.25 eV at the conduction-band bottom), under the conditions of growth that favour the defect most, with chemical potentials, counted from the elements at 0 K, of −7.81 eV for Gd and −8.00 eV for Lu, in equilibrium with solid Lu₂O₃ from the Materials Project, solid Lu₃Al₅O₁₂ from the Materials Project and solid GdAlO₃ from the Materials Project. Where the energy is below zero, the defect would form until it had moved the Fermi level. These energies put the crystal 30 meV per atom above its competing phases of other formulas, which is within the functional's error, so it is taken as level with them, which narrows the chemical potentials' range or fixes them.", "At a charge of +1 the defect can capture an electron from the conduction-band bottom, which frees 5.29 eV. Its luminescence isn't settled, since its levels aren't, so these numbers are only for information. The atoms then move, by 2.9 amu^½ Å in mass-weighted distance, and give 1.11 eV to phonons, so the emission peaks at 4.19 eV. Of that relaxation, 0.36 eV is the correction for the cell's size, mostly for the ions' polarisation beyond it. The motion and its forces are only those within the cell. By the forces that set off that motion, the phonons' mean energy is 52 meV, and so the Huang–Rhys factor is 21. That makes the band 0.57 eV wide at half its height in the cold, and 0.65 eV at 300 K. The two states' parabolas cross 4.0 eV up, which is the classical barrier to capture without light. Any error in HSE06's gap passes into these energies."]}, "run_times": {"this_property": ["Our DFT code, r²SCAN single point (20 atoms, 48 k-points): 12 s on 4 vCPUs (AMD EPYC).", "Our DFT code, HSE06 single point with band energies (20 atoms, 36 k-points, bands at 1 k-point): 77 s on 16 vCPUs (AMD EPYC).", "Our DFT code, r²SCAN single point with band energies (20 atoms, 90 k-points, bands at 4 k-points): 28 s on 4 vCPUs (AMD EPYC).", "Our DFT code, r²SCAN DFPT Γ-point phonons, permittivity and Born charges with their ground state (20 atoms, 48 k-points, further k-points of its own for the field's response): 64 s on 16 vCPUs (AMD EPYC).", "pydefect, finite-size charge corrections, 19 runs: 2 to 7 s each on 4 vCPUs (AMD EPYC), summing to 61 s.", "Its runs, timed or not, include those on the perfect crystal, and any on an element, but not those behind its hull of competing phases."]}}